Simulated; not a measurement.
{"formula": "ZrNb3Zn8", "space_group": "P3m1", "property": "plasma frequency and Fermi velocity", "method": {"name": "r²SCAN", "program": "The DFT code and BoltzTraP2 26.3.1", "known_error": "In our tests on 28 metals, its plasma frequencies missed the measured ones by 13% in the median and were mostly too high, most of all in the magnets Fe and FeSn, at 1.7 and 2.6 times the measured."}, "notes": ["BoltzTraP2 interpolated the bands from 507 irreducible k-points. The sums over the Fermi surface are at 300 K, without spin–orbit coupling. The plasma frequency is Drude's, unscreened. All electrons are taken to have one mean free path λ, which isn't calculated. Correlations that make electrons heavier are left out.", "These are the figures of the magnetic order that is given, and can change much with that order.", "The remaining notes are on the crystal's structure and ground state.", "r²SCAN can give a metal moments that are too large, or that the real one lacks, and can choose the wrong order."], "values": {"plasma_frequency_eV": 1.75, "rms_fermi_velocity_1e5_m_per_s": 1.9, "resistivity_times_mean_free_path_1e-16_ohm_m2": 36.0, "lowest_plasma_frequency_eV": 1.28, "highest_plasma_frequency_eV": 1.94, "resistivity_times_mean_free_path_along_best_axis_1e-16_ohm_m2": 30.4, "resistivity_times_mean_free_path_along_worst_axis_1e-16_ohm_m2": 57.3}, "structure": {"cell": {"a": 5.077, "c": 8.173}, "sites": [["Zr", "1a", 0, 0, 0], ["Nb", "1a", 0, 0, 0.3679], ["Nb", "1b", "1/3", "2/3", 0.5013], ["Nb", "1b", "1/3", "2/3", 0.8591], ["Zn", "1c", "2/3", "1/3", 0.4322], ["Zn", "1c", "2/3", "1/3", 0.9309], ["Zn", "3d", 0.4942, 0.5058, 0.1874], ["Zn", "3d", 0.8386, 0.1614, 0.6778]], "relaxed_in": "r²SCAN", "starting_structure": "a calculated one from the Alexandria database"}, "ground_state": {"method": "r²SCAN", "program": "dft", "energy_above_hull_meV_per_atom": 24, "magnetic_order": "antiferromagnetic"}, "notes_on_the_results": {"notes": ["The plasma frequency is 1.94 eV in the ab plane and 1.28 along c, with a root mean square of 1.75. On their own k-mesh, these sums have 0.49 states per eV and atom at the Fermi level.", "The resistivity times λ is 30.4 × 10⁻¹⁶ Ω m² in the ab plane and 57.3 along c, with a harmonic mean of 36.0."]}, "run_times": {"this_property": ["r²SCAN single point with band energies, 7 runs (24 atoms, 288 k-points, spin-polarised): from 97 s (bands at 27 k-points) to 5.7 min (bands at 507 k-points) on 16 vCPUs (AMD EPYC), summing to 28 min.", "BoltzTraP2, band interpolation and Boltzmann transport, 4 runs (24 atoms, 28 bands): from 5 s (27 irreducible k-points) to 9 s (507 irreducible k-points) on 4 vCPUs (AMD EPYC), summing to 24 s.", "Together these used 7.4 vCPU-hours."]}}